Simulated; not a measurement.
{"formula": "K2NaCaCl5", "space_group": "Cmc2_1", "property": "effective masses", "method": {"name": "r²SCAN+rVV10 without spin–orbit coupling or phonons, as the bare bands' conductivity masses, averaged over each edge's carriers at 300 K", "program": "The DFT code and BoltzTraP2 26.3.1", "known_error": "We have no test on bands as narrow as its holes', whose masses depend strongly on the functional, and whose real carriers often hop as small polarons, while in our tests the electrons' masses of 12 semiconductors were 8% off HSE06's."}, "notes": ["A carrier's mass is the harmonic mean over directions.", "The distance to the next band is the least at one k-point, among the states within 0.1 eV of the edge.", "A density-of-states mass gives the effective density of states at 300 K, and can lie under the conductivity mass where a band isn't parabolic.", "Values are capped at 50 mₑ. A heavier mass is only rough, and the interpolation's noise can make it far too light.", "Coordinates of k are in the reciprocal axes of the conventional cell.", "The remaining notes are on the crystal's structure and ground state.", "The gap of a halide in r²SCAN+rVV10 is typically 25 to 35% too narrow, by our tests."], "caution": "The crystal's structure or ground state is in some doubt; see the notes after the results.", "structure": {"cell": {"a": 4.169, "b": 17.522, "c": 13.444}, "sites": [["K", "4a", 0, 0.0945, 0], ["K", "4a", 0, 0.1333, 0.3762], ["Na", "4a", 0, 0.4694, 0.2165], ["Ca", "4a", 0, 0.218, 0.6543], ["Cl", "4a", 0, 0.0682, 0.6113], ["Cl", "4a", 0, 0.2705, 0.017], ["Cl", "4a", 0, 0.3051, 0.2858], ["Cl", "4a", 0, 0.371, 0.6787], ["Cl", "4a", 0, 0.4948, 0.9018]], "relaxed_in": "r²SCAN+rVV10", "starting_structure": "a calculated one from the Alexandria database"}, "values": {"electron_mass_mₑ": 0.51, "electron_masses_by_direction_mₑ": {"along a": 0.42, "along c": 0.57, "along b": 0.58}, "electron_density_of_states_mass_mₑ": 0.49, "effective_density_of_conduction_states_at_300_K_per_cm3": 8.7e+18, "conduction_bottom_at": "Γ", "distance_to_the_next_conduction_band_eV": 0.11, "hole_mass_mₑ": 15, "hole_masses_by_direction_mₑ": {"along a": 7.9, "along c": 20, "along b": "over 50"}, "hole_density_of_states_mass_mₑ": 13, "effective_density_of_valence_states_at_300_K_per_cm3": 1.1e+21, "valence_top_at": "near k = (0.1, 0.08, 0)", "distance_to_the_next_valence_band_eV": 0.0}, "ground_state": {"method": "r²SCAN+rVV10", "program": "dft", "energy_above_hull_meV_per_atom": 36, "magnetic_order": "none"}, "notes_on_the_results": {"notes": ["Holes, whose edge lies at a point near k = (0.1, 0.08, 0): 7.92 mₑ along a, 20.0 along c and 56 along b, with a harmonic mean of 15.5. Their density-of-states mass, with all bands and valleys, is 12.7 mₑ. At the edge's own wavevector, the next band lies 0.06 eV lower. Among the states within 0.1 eV of the edge, that vertical distance falls to zero.", "The remaining notes are on the crystal's structure and ground state.", "The crystal's relaxation moved far from the starting structure."]}, "run_times": {"this_property": ["r²SCAN+rVV10 single point with band energies, 5 runs (18 atoms, 20 k-points): from 19 s (bands at 28 k-points) to 2.0 min (bands at 320 k-points) on 16 vCPUs (Intel Xeon), summing to 4.7 min.", "r²SCAN+rVV10 single point with band energies (18 atoms, 20 k-points, bands at 1 k-point): 28 s on 4 vCPUs (Intel Xeon).", "BoltzTraP2, band interpolation and Boltzmann transport (18 atoms, 11 bands, 195 irreducible k-points): 7 s on 4 vCPUs (AMD EPYC).", "Together these used 77 vCPU-minutes."]}}